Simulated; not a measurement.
{"formula": "Cs2Rb4Be2O5", "space_group": "C2/m", "property": "electric field gradients and quadrupole couplings", "method": {"name": "r²SCAN", "program": "dft", "known_error": "In our tests on 74 crystals, 83 quadrupole couplings of various elements lay typically 10% from the measured ones, and within 25% four times in five, though small ones can be far off."}, "notes": ["The gradients are for atoms at rest. Vzz is the tensor's principal value of largest size. A coupling is the size of eQVzz/h, for the isotope's tabulated quadrupole moment Q (Stone, IAEA, INDC(NDS)-0833, 2021). A site's number counts its element's sites in the structure's order.", "The remaining notes are on the crystal's structure and ground state.", "The gap in r²SCAN is typically 20 to 30% too narrow, by our tests."], "structure": {"cell": {"a": 6.86, "b": 11.573, "c": 6.694, "beta": 97.2}, "sites": [["Cs", "4i", 0.3456, 0, 0.6982], ["Rb", "4g", 0, 0.2363, 0], ["Rb", "4h", 0, 0.2235, 0.5], ["Be", "4i", 0.1787, 0, 0.1782], ["O", "2a", 0, 0, 0], ["O", "8j", 0.2312, 0.3824, 0.7352]], "relaxed_in": "r²SCAN", "starting_structure": "a guess, made by putting other elements into another crystal's structure, and relaxing or resizing it with learned potentials"}, "values": {"sites": {"Cs": {"Vzz_1e21_V_per_m2": 14.3, "asymmetry": 0.65, "isotope": "133Cs", "quadrupole_coupling_size_MHz": 1.18, "highest_NQR_line_MHz": 0.243}, "Rb1": {"Vzz_1e21_V_per_m2": 6.18, "asymmetry": 0.57, "Vzz_axis": "at 90° to its shortest bond (to O)", "isotope": "87Rb", "quadrupole_coupling_size_MHz": 19.9, "highest_NQR_line_MHz": 10.5}, "Rb2": {"Vzz_1e21_V_per_m2": 2.81, "asymmetry": 0.62, "Vzz_axis": "at 42° to its shortest bond (to O)", "isotope": "87Rb", "quadrupole_coupling_size_MHz": 9.08, "highest_NQR_line_MHz": 4.82}, "Be": {"Vzz_1e21_V_per_m2": 1.2, "asymmetry": 0.2, "isotope": "9Be", "quadrupole_coupling_size_MHz": 1.53, "highest_NQR_line_MHz": 0.771}, "O1": {"Vzz_1e21_V_per_m2": -5.51, "asymmetry": 0.15, "isotope": "17O", "quadrupole_coupling_size_MHz": 3.41, "highest_NQR_line_MHz": 1.02}, "O2": {"Vzz_1e21_V_per_m2": -2.98, "asymmetry": 0.53, "isotope": "17O", "quadrupole_coupling_size_MHz": 1.85, "highest_NQR_line_MHz": 0.528}}}, "ground_state": {"method": "r²SCAN", "program": "dft", "energy_above_hull_meV_per_atom": 4, "magnetic_order": "none"}, "run_times": {"this_property": ["r²SCAN single point with electric field gradients (13 atoms, 180 k-points): 12 s on 16 vCPUs (Intel Xeon)."]}}